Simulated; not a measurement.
{"formula": "La8CoIr3", "space_group": "R-3m", "property": "magnetic ground state among collinear orders", "method": {"name": "r²SCAN+rVV10", "program": "dft", "known_error": "On metals of V to Ni other than oxides and halides in our tests, it told rightly whether a magnet has a net moment or is an antiferromagnet in 82 of 96, made strong magnets' net moments 14% too large on average, and gave moments to 13 of 22 that have no magnetic order. Its competing phases and elements may have used any of our builds. Put on one zero, their energies agreed within 0.13 meV per atom in nine of ten, but about one magnetic run in fifty ended in another state."}, "notes": ["The moments are spins alone, and a site's is that within a sphere whose radius is about 0.4 of its atom's shortest bond.", "A label such as La1 counts that element's sites, in the structure's order.", "The values with spin–orbit coupling rest on a further run, with no atom moved and the spins started along c. All the others leave it out.", "The polarisation is averaged over about 0.1 eV.", "r²SCAN puts the magnetic metals Cr, Fe and Co too low in energy beside many of their compounds, so one that has been made can seem unstable, most of all where that element is among its competing phases."], "caution": "Some of these results are doubtful; see the notes after them.", "values": {"magnetic_order": "ferromagnetic", "kind_of_order_is_decided_in_this_method": true, "net_moment_μB_per_formula_unit": 1.38, "magnetisation_T": 0.044, "site_moments_μB": {"La1": 0.04, "La2": 0.04, "Co": -0.08}, "spin_polarisation_at_fermi_level_percent": 0, "with_spin_orbit": {"net_spin_moment_μB_per_formula_unit": 1.17}, "without_it_on_the_same_k_points": {"net_spin_moment_μB_per_formula_unit": 1.24}, "list_of_orders": [{"order": "parallel spins", "energy_meV_per_magnetic_atom": 0}, {"order": "parallel spins with another filling of the orbitals", "energy_meV_per_magnetic_atom": 10.3}, {"order": "no moments", "energy_meV_per_magnetic_atom": 13.0}]}, "structure": {"cell": {"a": 8.554, "c": 17.407}, "sites": [["La", "6c", 0, 0, 0.2516], ["La", "18h", 0.1626, 0.8374, 0.0819], ["Co", "3a", 0, 0, 0], ["Ir", "9e", 0.5, 0, 0]], "relaxed_in": "r²SCAN+rVV10", "starting_structure": "a calculated one from the Alexandria database"}, "ground_state": {"method": "r²SCAN+rVV10", "program": "dft", "energy_above_hull_meV_per_atom": 63}, "notes_on_the_results": {"notes": ["By their coarse meshes of k-points, the list's energies can be several meV off.", "The crystal's strongest bonds, judged by their lengths, formed layers before its relaxation, and now form a three-dimensional network.", "DFT often gives a metal weak moments that the real one lacks, so this one's may not be real.", "This is the lowest state found from five collinear starts. The list's distances and energies, per Co, are from rougher runs with fewer k-points, on the structure relaxed from parallel spins. With the two compared states relaxed and with the full k-points, the best other state lies 21 meV per Co higher. Most of the moment lies outside the spheres of the atoms that count as magnetic, so these energies aren't couplings between those atoms' spins."]}}